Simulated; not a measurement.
{"subject": "Diffusion of B along the Σ5 (310)[001] symmetric tilt boundary of Al (fcc)", "series": ["Solutes and the host's own atoms diffusing along the Σ5 (310)[001] symmetric tilt boundary of Al (fcc), in which the moving element changes", "Diffusion of B along grain boundaries of Al (fcc), in which the boundary changes", "Diffusion of B along the Σ5 (310)[001] symmetric tilt boundary of metals, in which the host changes"], "method": "Plane-wave PAW r²SCAN, at a cutoff of 300 eV, with no spin–orbit coupling, zero-point energy, tunnelling or entropy. The periodic cell has 176 sites and one defect, 10.2 Å from its images. Its size is fixed, as are the atoms at its second boundary, 14.3 Å away. The perfect crystal's cell has 108 sites, and meshes that are about as dense. A learned potential proposed the defect's forms and the hops between them, some of several atoms at once, within about 4.5 Å of the boundary. An optimiser of ours then relaxed on r²SCAN's forces the forms that might be lowest, and the forms and saddles of the lowest routes, aiming at 0.03 eV/Å, on 4 k-points and with a Gaussian smearing of 0.25 eV. Those runs had no spin. Hops in which atoms pass from site to site in a ring round the cell were left out. Each relaxed hop was traced from end to end, in steps that move no atom by more than about 1 Å, so a short one may have no points but its ends and its top. No frequencies were calculated. Each energy is a single point on 19 k-points, with a search for lower electronic states, extrapolated from a smearing of 0.15 eV. There the program solves a few k-points and interpolates to the rest, and the search's trials take a coarser mesh. The other methods are such single points on r²SCAN's deciding structures, on 19 k-points, scaled to their own volume of Al: PBEsol (300 eV, lengths × 1.0048) and RPBE (300 eV, lengths × 1.0177). Lengths, charges and moments are r²SCAN's. A route is a chain of hops that carries B on without end, at least partly along the named direction, and its migration barrier is its highest point over that defect's lowest form. Each activation energy counts from the lowest state in its own cell, so where the boundary binds the mover it can have a higher one than the crystal and still carry more. An activation energy adds the cost of forming that defect from the lowest state of B in the same cell, with the host's atoms taken from or given to the perfect crystal. B was made to travel only as an interstitial.", "known_errors": "In random cases without a gap, a second search, twice as hard and on another potential, changed the easiest direction's value by 0.03 eV on average (2% of the mean value), and by over 0.1 eV in 4 of 32, and the other direction's by 0.02 eV on average (1% of the mean value), and by over 0.1 eV in 3 of 32. In tests, mostly of metals' grain boundaries, a new search in a cell of about twice the area changed the easiest direction's value by 0.15 eV on average (8% of the mean value), and by over 0.1 eV in 7 of 12, and the other direction's by 0.13 eV on average (6% of the mean value), and by over 0.1 eV in 3 of 11. One ordered boundary or interface at 0 K isn't a real one, which is more disordered and has many routes.", "lab_check": "This sort missed its lab check, of activation energies in metals. Differences between guests in one metal were off by 0.41 eV, or 148% of their measured size. Differences between metals' self-diffusion were off by 0.50 eV, or 54% of their measured size. Most guests' measurements are of the triple product, which includes segregation, and were compared with the route's top over the guest in the perfect crystal. The median of three of our higher-energy boundaries stood for a polycrystal. Each was taken in its easiest direction, though a real polycrystal needs the harder ones too.", "clean_boundary": {"method": "r²SCAN", "crystal": "fcc", "sigma": 5, "disorientation_deg": 36.87, "energy_J_m2": 0.631, "excess_volume_A": 0.43, "work_of_separation_J_m2": 1.7, "roomiest_hole_radius_A": 2.3, "roomiest_hole_radius_in_the_bulk_A": 2.0, "repeat_in_coincidence_cells": 1, "found_by": "A search of 11,416 trials on interatomic potentials, ranked by the learned PET-MAD, varied the grains' slide, the boundary's number of atoms and its repeat, at the crystal's composition. r²SCAN relaxed the lowest candidates, and this is the lowest of those that ended soundly, or the simplest that ties with it."}, "in_the_perfect_crystal": [{"defect": "B on a site", "searched": {"PET-MAD": {"starts": 5, "forms": 1}, "r²SCAN": {"forms": 1}}, "forms": [{"form": "A", "B": {"neighbours_A": {"Al": [2.1, 2.1, 2.1, 2.1, 2.22]}, "next_atom_beyond_those_A": 3.39, "Voronoi_volume_A3": 13.4, "from_the_nearest_Al_site_A": 1.82}, "over_the_lowest_form_eV": {"r²SCAN": 0.0}}], "lowest_form_over_the_lowest_state_of_B_here_eV": {"r²SCAN": 0.62}}, {"defect": "B as an interstitial", "searched": {"PET-MAD": {"starts": 19, "forms": 1, "paths": 3}, "r²SCAN": {"forms": 1, "paths": 1}}, "forms": [{"form": "A", "B": {"neighbours_A": {"Al": [2.12, 2.12, 2.12, 2.12, 2.12, 2.12]}, "next_atom_beyond_those_A": 3.52, "Voronoi_volume_A3": 9.5}, "over_the_lowest_form_eV": {"r²SCAN": 0.0}}], "lowest_form_over_the_lowest_state_of_B_here_eV": {"r²SCAN": 0.0, "PBEsol": 0.0, "RPBE": 0.0}, "main_hops": [{"hop": 1, "between_forms": ["A", "A"], "atoms_that_move_A": [["B", 2.82]], "B_at_the_top": {"neighbours_A": {"Al": [1.97, 1.97, 2.31, 2.31, 2.31, 2.31]}, "next_atom_beyond_those_A": 3.18, "Voronoi_volume_A3": 10.5}, "top_over_its_two_ends_eV": {"r²SCAN": [1.02, 1.02]}, "top_over_the_lowest_form_eV": {"r²SCAN": 1.02}}], "lowest_route_in_any_direction": {"hops_in_a_repeat": 1, "repeat_A": 2.83, "highest_hop": 1, "migration_barrier_eV": {"r²SCAN": 1.02, "PBEsol": 0.89, "RPBE": 0.84}}}], "at_the_boundary": [{"defect": "B on a site", "searched": {"PET-MAD": {"starts": 24, "forms": 9}, "r²SCAN": {"forms": 3}}, "forms": [{"form": "A", "B": {"height_A": 0.0, "neighbours_A": {"Al": [2.16, 2.16, 2.29, 2.29, 2.29, 2.29]}, "next_atom_beyond_those_A": 3.35, "Voronoi_volume_A3": 12.6, "from_the_nearest_Al_site_A": 0.99}, "over_the_lowest_form_eV": {"r²SCAN": 0.0}}, {"form": "B", "B": {"height_A": 1.29, "neighbours_A": {"Al": [2.2, 2.24, 2.25, 2.26, 2.31, 2.32]}, "next_atom_beyond_those_A": 3.12, "Voronoi_volume_A3": 12.4, "from_the_nearest_Al_site_A": 0.87}, "host_atoms_well_off_their_sites": 1, "over_the_lowest_form_eV": {"r²SCAN": 0.09}}], "lowest_form_over_the_lowest_state_of_B_here_eV": {"r²SCAN": 0.84, "PBEsol": 0.71, "RPBE": 0.67}}, {"defect": "B as an interstitial", "searched": {"PET-MAD": {"starts": 69, "forms": 20, "paths": 274}, "r²SCAN": {"forms": 6, "paths": 8, "further_tops_looked_at": 7}}, "forms": [{"form": "A", "B": {"height_A": 0.16, "neighbours_A": {"Al": [2.15, 2.2, 2.2, 2.22, 2.24, 2.33, 2.68]}, "next_atom_beyond_those_A": 3.73, "Voronoi_volume_A3": 10.8}, "over_the_lowest_form_eV": {"r²SCAN": 0.0}}, {"form": "B", "B": {"height_A": 0.0, "neighbours_A": {"Al": [2.11, 2.11, 2.12, 2.15, 2.15]}, "next_atom_beyond_those_A": 3.31, "Voronoi_volume_A3": 11.9}, "over_the_lowest_form_eV": {"r²SCAN": 0.21}}, {"form": "C", "B": {"height_A": 0.0, "neighbours_A": {"Al": [2.24, 2.24, 2.32, 2.32, 2.43, 2.44, 2.62, 2.64, 2.83]}, "next_atom_beyond_those_A": 3.41, "Voronoi_volume_A3": 11.4}, "over_the_lowest_form_eV": {"r²SCAN": 0.25}}, {"form": "D", "B": {"height_A": 1.51, "neighbours_A": {"Al": [2.12, 2.14, 2.32, 2.33, 2.39, 2.39, 2.57]}, "next_atom_beyond_those_A": 3.22, "Voronoi_volume_A3": 11.5}, "over_the_lowest_form_eV": {"r²SCAN": 0.31}}, {"form": "E", "B": {"height_A": 1.05, "neighbours_A": {"Al": [2.14, 2.14, 2.14, 2.16, 2.23]}, "next_atom_beyond_those_A": 3.16, "Voronoi_volume_A3": 12.4}, "over_the_lowest_form_eV": {"r²SCAN": 0.56}}], "lowest_form_over_the_lowest_state_of_B_here_eV": {"r²SCAN": 0.0, "PBEsol": 0.0, "RPBE": 0.0}, "main_hops": [{"hop": 1, "between_forms": ["B", "D"], "atoms_that_move_A": [["B", 2.27], ["Al", 0.8]], "B_at_the_top": {"height_A": 0.82, "neighbours_A": {"Al": [2.06, 2.08, 2.22, 2.22, 2.43, 2.44]}, "next_atom_beyond_those_A": 3.06, "Voronoi_volume_A3": 11.4}, "top_over_its_two_ends_eV": {"r²SCAN": [0.32, 0.22]}, "top_over_the_lowest_form_eV": {"r²SCAN": 0.53}}, {"hop": 2, "between_forms": ["C", "E"], "atoms_that_move_A": [["B", 1.5]], "B_at_the_top": {"height_A": 0.55, "neighbours_A": {"Al": [2.18, 2.2, 2.23, 2.27, 2.43, 2.49]}, "next_atom_beyond_those_A": 2.86, "Voronoi_volume_A3": 12.0}, "top_over_its_two_ends_eV": {"r²SCAN": [0.32, 0.0]}, "top_over_the_lowest_form_eV": {"r²SCAN": 0.56}}, {"hop": 3, "between_forms": ["D", "E"], "atoms_that_move_A": [["B", 1.46]], "B_at_the_top": {"height_A": 1.29, "neighbours_A": {"Al": [2.09, 2.12, 2.17, 2.23, 2.46, 2.61]}, "next_atom_beyond_those_A": 2.99, "Voronoi_volume_A3": 12.4}, "top_over_its_two_ends_eV": {"r²SCAN": [0.28, 0.03]}, "top_over_the_lowest_form_eV": {"r²SCAN": 0.59}}, {"hop": 4, "between_forms": ["A", "D"], "atoms_that_move_A": [["B", 2.38]], "B_at_the_top": {"height_A": 0.99, "neighbours_A": {"Al": [2.08, 2.1, 2.15, 2.27, 2.35]}, "next_atom_beyond_those_A": 2.97, "Voronoi_volume_A3": 12.4}, "top_over_its_two_ends_eV": {"r²SCAN": [0.7, 0.4]}, "top_over_the_lowest_form_eV": {"r²SCAN": 0.7}}, {"hop": 5, "between_forms": ["B", "C"], "atoms_that_move_A": [["B", 2.19]], "B_at_the_top": {"height_A": 0.01, "neighbours_A": {"Al": [2.07, 2.07, 2.16, 2.16]}, "next_atom_beyond_those_A": 2.69, "Voronoi_volume_A3": 12.1}, "top_over_its_two_ends_eV": {"r²SCAN": [0.68, 0.65]}, "top_over_the_lowest_form_eV": {"r²SCAN": 0.9}}], "lowest_route_along_[001]": {"hops_in_a_repeat": 2, "repeat_A": {"[001]": 3.99, "[1-30]": 0.0}, "highest_hop": 4, "migration_barrier_eV": {"r²SCAN": 0.7, "PBEsol": 0.61, "RPBE": 0.56}}, "lowest_route_along_[1-30]": {"hops_in_a_repeat": 4, "repeat_A": {"[001]": 0.0, "[1-30]": 6.32}, "highest_hop": 5, "migration_barrier_eV": {"r²SCAN": 0.9, "PBEsol": 0.75, "RPBE": 0.73}}}], "result": {"in the perfect crystal": {"carried_in_r²SCAN_by": "B as an interstitial", "activation_energy_eV": {"r²SCAN": 1.02, "PBEsol": 0.89, "RPBE": 0.84}}, "along [001]": {"carried_in_r²SCAN_by": "B as an interstitial", "activation_energy_eV": {"r²SCAN": 0.7, "PBEsol": 0.61, "RPBE": 0.56}}, "along [1-30]": {"carried_in_r²SCAN_by": "B as an interstitial", "activation_energy_eV": {"r²SCAN": 0.9, "PBEsol": 0.75, "RPBE": 0.73}}, "segregation_energy_eV_negative_if_bound": {"r²SCAN": -0.92, "PBEsol": -0.67, "RPBE": -0.63}, "easiest_top_over_the_lowest_state_in_the_perfect_crystal_eV": {"r²SCAN": -0.22, "PBEsol": -0.06, "RPBE": -0.06}, "easiest_direction_less_the_perfect_crystal_eV": {"r²SCAN": -0.31, "PBEsol": -0.29, "RPBE": -0.28}, "agreement": "The methods agree on the sign. In r²SCAN, PBEsol and RPBE the activation energy is lower along the boundary. They span 0.03 eV, or 10% of the largest.", "with_the_segregation_energy_counted": {"about": "That difference plus the segregation energy is the change in the activation energy of the flux of B, while it's dilute and in equilibrium with the perfect crystal. A strongly bound one soon fills its sites, and then gains less.", "easiest_direction_less_the_perfect_crystal_eV": {"r²SCAN": -1.24, "PBEsol": -0.96, "RPBE": -0.9}, "agreement": "The methods agree on the sign. In r²SCAN, PBEsol and RPBE that flux has a lower activation energy along the boundary. They span 0.34 eV, or 27% of the largest."}, "log10_rates": {"about": "The common logarithm of (kT/h) exp(−E/kT), per second, with that activation energy as E. The prefactor is assumed, and entropies and correlation are left out, so it may be off by a few powers of ten.", "at_100_C": {"easiest direction": {"r²SCAN": 3.4, "PBEsol": 4.7, "RPBE": 5.3, "spread": 1.9}, "perfect crystal": {"r²SCAN": -0.9, "PBEsol": 0.9, "RPBE": 1.5, "spread": 2.4}}, "at_400_C": {"easiest direction": {"r²SCAN": 7.9, "PBEsol": 8.6, "RPBE": 9.0, "spread": 1.1}, "perfect crystal": {"r²SCAN": 5.5, "PBEsol": 6.5, "RPBE": 6.9, "spread": 1.4}}}}, "structures": {"of": "B as an interstitial, at the boundary, relaxed in r²SCAN", "cell_A": [[7.9893, 6.3161, 0.0], [-7.9893, 6.3161, 0.0], [0.0, 0.0, 28.652]], "boundary_at_z_A": 14.33, "symbols": "Al Al Al Al Al Al Al Al Al Al Al Al Al Al Al Al Al Al Al Al Al Al Al Al Al Al Al Al Al Al Al Al Al Al Al Al Al Al Al Al Al Al Al Al Al Al Al Al Al Al Al Al Al Al Al Al Al Al Al Al Al Al Al Al Al Al Al Al Al Al Al Al Al Al Al Al Al Al Al Al Al Al Al Al Al Al Al Al Al Al Al Al Al Al Al Al Al Al Al Al Al Al Al Al Al Al Al Al Al Al Al Al Al Al Al Al Al Al Al Al Al Al Al Al Al Al Al Al Al Al Al Al Al Al Al Al Al Al Al Al Al Al Al Al Al Al Al Al Al Al Al Al Al Al Al Al Al Al Al Al Al Al Al Al Al Al Al Al Al Al Al Al Al Al Al Al B", "lowest_form_A": [[-1.0, 7.19, 0.0], [-3.0, 9.24, 0.0], [-3.0, 11.72, 1.29], [-1.0, 9.78, 1.79], [-1.0, 9.78, 26.86], [-3.0, 11.72, 27.37], [3.0, 0.87, 0.0], [1.0, 2.93, 0.0], [1.0, 5.41, 1.29], [3.0, 3.46, 1.79], [3.0, 3.46, 26.86], [1.0, 5.41, 27.37], [3.0, 7.19, 0.0], [1.0, 9.24, 0.0], [1.0, 11.72, 1.29], [3.0, 9.78, 1.79], [3.0, 9.78, 26.86], [1.0, 11.72, 27.37], [6.99, 7.19, 0.0], [4.99, 9.24, 0.0], [4.99, 11.72, 1.29], [6.99, 9.78, 1.79], [6.99, 9.78, 26.86], [4.99, 11.72, 27.37], [-2.99, 7.89, 2.37], [-1.0, 12.34, 3.04], [-2.99, 10.41, 3.72], [-1.0, 8.52, 4.29], [-2.99, 6.63, 4.94], [-0.99, 11.06, 5.57], [-2.99, 9.15, 6.2], [-0.99, 7.25, 6.83], [-2.99, 11.68, 7.47], [-0.99, 9.78, 8.09], [-2.98, 7.88, 8.73], [-0.99, 12.29, 9.37], [-2.99, 10.4, 10.0], [-0.98, 8.53, 10.59], [-2.98, 6.59, 11.27], [-0.97, 11.04, 11.92], [-3.0, 9.15, 12.5], [-1.01, 7.23, 13.02], [-2.82, 11.7, 14.08], [-0.98, 9.67, 14.32], [-0.93, 7.21, 15.6], [-2.99, 9.12, 16.14], [-1.03, 11.06, 16.7], [-2.97, 6.59, 17.36], [-1.0, 8.55, 18.06], [-3.0, 10.43, 18.62], [-0.99, 12.31, 19.29], [-2.99, 7.89, 19.91], [-1.0, 9.79, 20.55], [-2.99, 11.69, 21.18], [-1.0, 7.27, 21.82], [-2.99, 9.16, 22.44], [-1.0, 11.07, 23.08], [-2.99, 6.64, 23.71], [-1.0, 8.53, 24.36], [-2.99, 10.41, 24.94], [-1.0, 12.34, 25.62], [-2.99, 7.89, 26.28], [1.0, 1.57, 2.37], [3.0, 6.02, 3.04], [1.0, 4.09, 3.72], [3.0, 2.2, 4.29], [1.0, 0.32, 4.94], [3.0, 4.74, 5.57], [1.0, 2.84, 6.2], [3.01, 0.94, 6.83], [1.0, 5.36, 7.47], [3.01, 3.46, 8.09], [1.0, 1.56, 8.73], [3.01, 5.98, 9.36], [1.01, 4.09, 10.0], [3.01, 2.2, 10.58], [1.02, 0.27, 11.26], [3.01, 4.75, 11.95], [1.04, 2.84, 12.5], [3.01, 0.87, 13.03], [0.86, 5.38, 14.1], [3.02, 3.36, 14.33], [3.01, 0.87, 15.61], [1.01, 2.81, 16.13], [3.01, 4.8, 16.67], [1.0, 0.28, 17.36], [3.0, 2.22, 18.05], [1.03, 4.12, 18.62], [3.0, 6.0, 19.29], [1.01, 1.57, 19.91], [3.0, 3.48, 20.55], [1.01, 5.37, 21.18], [3.0, 0.95, 21.82], [1.0, 2.85, 22.44], [3.0, 4.75, 23.08], [1.0, 0.33, 23.71], [3.0, 2.21, 24.36], [1.0, 4.1, 24.93], [3.0, 6.03, 25.62], [1.0, 1.57, 26.28], [1.0, 7.89, 2.38], [3.0, 12.34, 3.03], [1.0, 10.4, 3.72], [3.0, 8.52, 4.3], [1.0, 6.63, 4.94], [3.0, 11.06, 5.57], [1.0, 9.15, 6.2], [3.0, 7.25, 6.83], [1.0, 11.68, 7.47], [3.01, 9.78, 8.09], [1.0, 7.88, 8.73], [3.01, 12.3, 9.36], [1.01, 10.41, 10.0], [3.01, 8.52, 10.57], [1.01, 6.6, 11.26], [3.01, 11.04, 11.92], [1.01, 9.15, 12.51], [3.02, 7.27, 13.03], [0.99, 11.74, 14.33], [3.01, 9.72, 14.33], [3.01, 7.37, 15.72], [1.0, 9.2, 16.15], [3.01, 11.05, 16.73], [1.0, 6.65, 17.45], [3.0, 8.57, 18.12], [1.0, 10.43, 18.65], [3.0, 12.31, 19.28], [1.0, 7.9, 19.94], [3.0, 9.81, 20.58], [1.01, 11.69, 21.18], [3.0, 7.27, 21.83], [1.0, 9.17, 22.45], [3.0, 11.07, 23.09], [1.0, 6.64, 23.71], [3.0, 8.53, 24.36], [1.0, 10.41, 24.94], [3.0, 12.34, 25.62], [1.0, 7.89, 26.28], [4.99, 7.89, 2.38], [6.99, 12.34, 3.04], [5.0, 10.41, 3.72], [7.0, 8.52, 4.29], [5.0, 6.63, 4.94], [7.0, 11.06, 5.57], [5.0, 9.15, 6.2], [7.0, 7.25, 6.83], [5.0, 11.68, 7.47], [7.0, 9.78, 8.1], [5.01, 7.88, 8.73], [7.01, 12.29, 9.37], [5.0, 10.4, 10.0], [7.0, 8.53, 10.59], [5.01, 6.59, 11.27], [7.0, 11.04, 11.92], [5.01, 9.15, 12.51], [7.04, 7.23, 13.02], [5.04, 11.73, 14.33], [7.0, 9.67, 14.32], [6.96, 7.21, 15.6], [5.02, 9.2, 16.15], [7.04, 11.06, 16.7], [5.02, 6.65, 17.45], [7.01, 8.55, 18.06], [5.02, 10.43, 18.65], [7.0, 12.31, 19.29], [5.01, 7.9, 19.94], [7.0, 9.79, 20.55], [5.0, 11.7, 21.18], [7.0, 7.27, 21.82], [5.0, 9.17, 22.45], [7.0, 11.07, 23.08], [5.0, 6.64, 23.71], [6.99, 8.53, 24.36], [5.0, 10.41, 24.94], [6.99, 12.34, 25.62], [5.0, 7.89, 26.28], [3.02, 5.6, 14.49]], "top_of_the_easiest_route_A": [[-1.0, 7.19, 0.0], [-3.0, 9.24, 0.0], [-3.0, 11.72, 1.29], [-1.0, 9.78, 1.79], [-1.0, 9.78, 26.86], [-3.0, 11.72, 27.37], [3.0, 0.87, 0.0], [1.0, 2.93, 0.0], [1.0, 5.41, 1.29], [3.0, 3.46, 1.79], [3.0, 3.46, 26.86], [1.0, 5.41, 27.37], [3.0, 7.19, 0.0], [1.0, 9.24, 0.0], [1.0, 11.72, 1.29], [3.0, 9.78, 1.79], [3.0, 9.78, 26.86], [1.0, 11.72, 27.37], [6.99, 7.19, 0.0], [4.99, 9.24, 0.0], [4.99, 11.72, 1.29], [6.99, 9.78, 1.79], [6.99, 9.78, 26.86], [4.99, 11.72, 27.37], [-2.99, 7.89, 2.38], [-0.99, 12.34, 3.03], [-2.98, 10.42, 3.72], [-0.98, 8.53, 4.29], [-2.98, 6.65, 4.94], [-0.98, 11.07, 5.56], [-2.97, 9.17, 6.2], [-0.97, 7.27, 6.83], [-2.97, 11.7, 7.47], [-0.96, 9.8, 8.09], [-2.96, 7.9, 8.73], [-0.95, 12.32, 9.35], [-2.94, 10.44, 9.99], [-0.96, 8.55, 10.58], [-2.97, 6.62, 11.27], [-0.87, 11.06, 11.88], [-2.96, 9.19, 12.49], [-1.01, 7.25, 13.02], [-2.68, 11.75, 13.8], [-0.94, 9.67, 14.32], [-0.92, 7.18, 15.61], [-2.95, 9.15, 16.17], [-0.98, 11.06, 16.72], [-2.98, 6.59, 17.37], [-1.01, 8.52, 18.08], [-3.01, 10.4, 18.66], [-1.03, 12.3, 19.26], [-3.01, 7.87, 19.93], [-1.01, 9.77, 20.56], [-3.0, 11.67, 21.18], [-1.01, 7.25, 21.83], [-3.01, 9.15, 22.45], [-1.01, 11.05, 23.08], [-3.0, 6.63, 23.71], [-1.01, 8.52, 24.36], [-3.0, 10.4, 24.94], [-1.0, 12.34, 25.62], [-3.0, 7.88, 26.28], [1.0, 1.58, 2.38], [3.0, 6.03, 3.03], [1.01, 4.1, 3.72], [3.01, 2.22, 4.29], [1.02, 0.33, 4.94], [3.02, 4.76, 5.57], [1.02, 2.86, 6.2], [3.02, 0.96, 6.83], [1.02, 5.38, 7.47], [3.03, 3.48, 8.09], [1.03, 1.59, 8.73], [3.03, 6.01, 9.36], [1.03, 4.12, 10.01], [3.04, 2.24, 10.58], [1.07, 0.31, 11.25], [3.05, 4.75, 11.86], [1.09, 2.92, 12.56], [3.04, 0.95, 13.04], [0.96, 5.46, 14.07], [3.11, 3.58, 14.39], [3.04, 0.97, 15.6], [0.98, 2.82, 16.09], [2.82, 4.66, 16.92], [1.02, 0.29, 17.35], [2.98, 2.18, 18.08], [0.91, 4.05, 18.69], [2.99, 5.98, 19.31], [0.98, 1.53, 19.92], [2.97, 3.45, 20.56], [0.98, 5.36, 21.19], [2.98, 0.93, 21.82], [0.98, 2.83, 22.45], [2.98, 4.74, 23.08], [0.99, 0.31, 23.71], [2.99, 2.2, 24.36], [1.0, 4.09, 24.94], [2.99, 6.02, 25.62], [0.99, 1.57, 26.28], [1.0, 7.89, 2.38], [3.0, 12.35, 3.03], [1.01, 10.41, 3.72], [3.01, 8.53, 4.29], [1.01, 6.65, 4.94], [3.02, 11.07, 5.57], [1.02, 9.17, 6.2], [3.02, 7.27, 6.82], [1.03, 11.7, 7.46], [3.04, 9.8, 8.09], [1.03, 7.9, 8.73], [3.04, 12.32, 9.36], [1.07, 10.43, 9.99], [3.04, 8.54, 10.6], [1.03, 6.63, 11.28], [3.04, 11.08, 11.96], [1.04, 9.16, 12.49], [3.06, 7.21, 13.04], [1.05, 11.75, 14.32], [3.01, 9.68, 14.32], [2.74, 7.29, 15.64], [0.98, 9.22, 16.17], [3.01, 11.07, 16.69], [0.93, 6.6, 17.5], [2.99, 8.51, 18.06], [0.99, 10.42, 18.65], [2.99, 12.28, 19.28], [0.99, 7.88, 19.94], [2.99, 9.77, 20.56], [0.98, 11.67, 21.18], [2.98, 7.25, 21.84], [0.98, 9.15, 22.46], [2.98, 11.05, 23.08], [0.99, 6.63, 23.72], [2.98, 8.52, 24.36], [0.99, 10.4, 24.94], [2.99, 12.34, 25.62], [0.99, 7.88, 26.28], [5.0, 7.89, 2.37], [7.0, 12.35, 3.03], [5.0, 10.42, 3.72], [7.01, 8.53, 4.29], [5.01, 6.65, 4.93], [7.01, 11.07, 5.57], [5.02, 9.17, 6.2], [7.02, 7.27, 6.82], [5.02, 11.7, 7.47], [7.02, 9.8, 8.09], [5.03, 7.9, 8.72], [7.03, 12.32, 9.36], [5.02, 10.43, 10.01], [7.04, 8.56, 10.58], [5.06, 6.64, 11.25], [7.02, 11.07, 11.92], [5.03, 9.17, 12.52], [7.13, 7.29, 13.0], [5.0, 11.77, 14.35], [6.99, 9.73, 14.32], [7.02, 7.21, 15.58], [4.97, 9.12, 16.12], [6.97, 11.03, 16.72], [4.9, 6.5, 17.2], [6.96, 8.49, 18.05], [4.98, 10.4, 18.62], [6.95, 12.28, 19.32], [4.98, 7.86, 19.9], [6.96, 9.76, 20.57], [4.97, 11.66, 21.19], [6.97, 7.24, 21.82], [4.97, 9.14, 22.44], [6.98, 11.05, 23.08], [4.99, 6.63, 23.72], [6.98, 8.52, 24.36], [4.99, 10.4, 24.94], [6.99, 12.34, 25.62], [4.99, 7.88, 26.28], [3.89, 5.5, 15.32]]}, "run_times": ["search for forms and paths on the learned potential PET-MAD, 13 runs (108 to 177 atoms): 2 to 518 s each on 8 vCPUs (AMD EPYC 9755).", "search for forms and paths on the learned potential PET-MAD (177 atoms): 6,813 s on 16 vCPUs (AMD EPYC 9755).", "force constants on the learned potential PET-MAD, from which DFT's optimiser starts, 9 runs (176 to 177 atoms): 68 to 305 s each on 8 vCPUs (AMD EPYC 9755).", "r²SCAN relaxations of forms, paths and saddles in the DFT code, 10 runs (176 to 177 atoms): 10 to 59 s each on one H100.", "r²SCAN single point, with a search for lower electronic states, in the DFT code, 15 runs (108 to 177 atoms): 12 to 37 s each on one H100.", "PBEsol stresses of the perfect crystal, for its lattice, in the DFT code (1 atoms): 4 s on 16 vCPUs (AMD EPYC).", "PBEsol single point, with a search for lower electronic states, in the DFT code, 7 runs (108 to 177 atoms): 11 to 16 s each on one H100.", "RPBE stresses of the perfect crystal, for its lattice, in the DFT code (1 atoms): 4 s on 16 vCPUs (AMD EPYC).", "RPBE single point, with a search for lower electronic states, in the DFT code, 7 runs (108 to 177 atoms): 11 to 29 s each on one H100.", "r²SCAN single point, with a search for lower electronic states, in the DFT code (176 atoms): 13 s on one H200.", "PBEsol single point, with a search for lower electronic states, in the DFT code (176 atoms): 12 s on one H200.", "RPBE single point, with a search for lower electronic states, in the DFT code (176 atoms): 12 s on one H200.", "r²SCAN relaxations of forms, paths and saddles in the DFT code, 3 runs (108 to 109 atoms): 123 to 218 s each on 8 vCPUs (AMD EPYC 9755).", "r²SCAN single point, with a search for lower electronic states, in the DFT code (108 atoms): 95 s on 8 vCPUs (AMD EPYC).", "PBEsol single point, with a search for lower electronic states, in the DFT code (108 atoms): 39 s on 8 vCPUs (AMD EPYC).", "RPBE single point, with a search for lower electronic states, in the DFT code (108 atoms): 50 s on 8 vCPUs (AMD EPYC)."]}